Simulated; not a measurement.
{"formula": "C15H9BrN2O", "space_group": "P-1", "property": "spin–orbit splittings at the band edges", "method": {"name": "r²SCAN with spin–orbit coupling", "program": "dft", "known_error": "In our tests on 11 semiconductors with no atom heavier than tellurium, r²SCAN's split-off energies were typically 5% under the measured ones (in Carrier and Wei, arXiv:cond-mat/0403409), while its gaps are usually too narrow, and its spin splittings have had only one test against measurement (Sakano et al., arXiv:1205.3005)."}, "notes": ["The bands, and so the gap, were made self-consistent with spin–orbit coupling, with no atom moved.", "The crystal has an inversion, which with time reversal keeps every level twofold, so no band's spins are split.", "Coordinates of k are in the reciprocal axes of the conventional cell.", "The remaining notes are on the crystal's structure and ground state.", "In a crystal of molecules, the gap in r²SCAN+rVV10 was typically 35 to 45% narrower than by G₀W₀ in our tests."], "structure": {"cell": {"a": 6.022, "b": 8.205, "c": 12.515, "alpha": 87.7, "beta": 79.16, "gamma": 86.48}, "sites": [["C", "2i", 0.0169, 0.0672, 0.3002], ["C", "2i", 0.0287, 0.9323, 0.1297], ["C", "2i", 0.0541, 0.2263, 0.4621], ["C", "2i", 0.0853, 0.4712, 0.1853], ["C", "2i", 0.1037, 0.3917, 0.6216], ["C", "2i", 0.1323, 0.0192, 0.1973], ["C", "2i", 0.1376, 0.1575, 0.3659], ["C", "2i", 0.1432, 0.5496, 0.7722], ["C", "2i", 0.1945, 0.1065, 0.8343], ["C", "2i", 0.2055, 0.5603, 0.2446], ["C", "2i", 0.207, 0.3083, 0.5178], ["C", "2i", 0.208, 0.9763, 0.6652], ["C", "2i", 0.241, 0.4805, 0.6734], ["C", "2i", 0.2723, 0.6389, 0.8321], ["C", "2i", 0.3133, 0.0641, 0.7316], ["H", "2i", 0.1226, 0.7748, 0.4993], ["H", "2i", 0.1198, 0.8959, 0.0504], ["H", "2i", 0.1666, 0.4188, 0.1088], ["H", "2i", 0.3053, 0.0532, 0.1694], ["H", "2i", 0.3015, 0.9409, 0.586], ["H", "2i", 0.3162, 0.1714, 0.3328], ["H", "2i", 0.3823, 0.58, 0.2134], ["H", "2i", 0.4161, 0.4942, 0.6357], ["H", "2i", 0.4853, 0.1005, 0.7042], ["O", "2i", 0.4126, 0.3089, 0.4854], ["N", "2i", 0.1155, 0.6279, 0.339], ["N", "2i", 0.3756, 0.7079, 0.8831], ["Br", "2i", 0.3451, 0.2111, 0.9303]], "relaxed_in": "r²SCAN+rVV10", "starting_structure": "a measured one from the Crystallography Open Database"}, "values": {"r²SCAN_gap_without_the_coupling_eV": 2.26, "r²SCAN_gap_with_the_coupling_eV": 2.26, "valence_top_at": "near k = (0.21, 0.08, 0.37)", "conduction_bottom_at": "Γ", "valence_spin_splitting_meV": 0, "valence_spin_splitting_coefficient_α_eV_Å": 0, "conduction_spin_splitting_meV": 0, "conduction_spin_splitting_coefficient_α_eV_Å": 0}, "ground_state": {"method": "r²SCAN+rVV10", "program": "dft", "energy_above_hull_meV_per_atom": 331, "magnetic_order": "none"}, "notes_on_the_results": {"notes": ["Without the coupling, neither edge is a threefold level that lies clear of the other bands, so no split-off energy is given."]}, "run_times": {"this_property": ["r²SCAN single point, 2 runs (56 atoms): 9 s (16 k-points) and 18 s (72 k-points) on 16 vCPUs (AMD EPYC).", "r²SCAN single point with band energies, 3 runs (56 atoms, 16 k-points): from 11 s (bands at 30 k-points) to 19 s (bands at 83 k-points) on 16 vCPUs (AMD EPYC), summing to 48 s.", "r²SCAN+SOC single point with band energies (56 atoms, 16 k-points, with a search for the band edges over many further k-points): 26 s on 16 vCPUs (AMD EPYC).", "Together these used 27 vCPU-minutes."]}}